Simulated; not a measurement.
{"material": "AlN with B on 12.5% of the cation sites and Gd on 12.5% of the cation sites, stress-free", "series": ["AlN with 6 B on cation sites and 6 X on cation sites, in a cell of 48 formula units, stress-free: the element X changes", "AlN with n B on cation sites and n Gd on cation sites, in a cell of 48 formula units, stress-free: the number n changes", "AlN with 6 X on cation sites and 6 Gd on cation sites, in a cell of 48 formula units, stress-free: the element X changes"], "method": "Plane-wave PAW DFT in our DFT code, with static nuclei, in a neutral periodic cell of 48 formula units, Al36B6Gd6N48. Structures were searched with the learned potential PET-MAD, which also proposed the steps, and relaxed on r²SCAN+rVV10's forces at the k-point (¼, ¼, ¼). Values in r²SCAN, PBEsol and LDA are each relaxed again in that functional, on its own lattice, and HSE06's are single points on the r²SCAN+rVV10 structures. Energies, gaps and charges are taken on four k-points that include Γ, after a search for lower electronic states, which also tries spin in the main method, and in the others if the gap is narrow. A gap is between the last filled and the first empty level there, a defect's included. The smooth cutoff is centred at 570 eV, or 510 eV in HSE06. The cell's size and c/a are free, and it keeps its hexagonal or cubic shape. The cations are in one fixed quasi-random arrangement. The 4f shell of Gd is held in the core. Coordinations are Hoppe's effective ones, with their weighted bond lengths. The layered structure is the wurtzite's own cell, relaxed with each column's mean buckling held at zero, so it needn't be a minimum. Rock salt and zinc blende have a quasi-random arrangement of their own. Two cells' levels are lined up by the mean electrostatic potential at their N atoms. There is no vibrational, surface or interface energy.", "known_errors": ["The checks against measurements give mean differences, for r²SCAN+rVV10 unless another method is named. Our marks were set beforehand. A value's is in brackets, and changes between compositions or stresses have to be within 50% of their size, with 80% going the right way.", "The lattice constant a, against AlScN and GaScN films: 0.8% off on 13 values (mark 1%); the changes are 31% off; 9 of 9 go the right way. This met our marks.", "The ratio c/a, against AlScN, AlBN, GaScN and ZnMgO films: 0.9% off on 20 values (mark 1.5%); the changes are 33% off; 12 of 12 go the right way. This met our marks.", "The HSE06 gap, against AlScN, AlBN, AlYN and ZnMgO films: 12% off on 13 values (mark 10%); the changes are 39% off; 7 of 8 go the right way. This missed our marks.", "The dopant's share past which rock salt is lower than wurtzite, against where it first appears in films: 33% off on 4 values (mark 25%). This missed our marks. It's 49% against 35 to 40% in AlScN, 37% against 58% in ZnMgO, and 19% against 30% in AlCrN.", "Other dopants weren't checked, nor the effects of vacancies or strain.", "VASP's r²SCAN+rVV10 differs by 1% on 7 energies (of 339 meV per formula unit on average).", "In undoped crystals, on 33 energies (of 350 meV per formula unit on average), the differences from the RPA are 3% for r²SCAN+rVV10, 5% for r²SCAN, 9% for PBEsol, 6% for LDA and 4% for HSE06.", "A doped cell's stress-free phases are searched twice, the second time harder. So a lower form may remain.", "Another quasi-random arrangement of the dopants changed 36 energies between phases by 5% on average, and 27 meV per formula unit at most."], "energy_over_the_wurtzite_phase_meV_per_formula_unit": {"layered hexagonal (held flat)": {"r²SCAN+rVV10": 292.8, "r²SCAN": 296.9, "PBEsol": 255.9, "LDA": 255.6, "HSE06": 290.2, "methods_agree_on_the_sign": "yes"}, "zinc blende": {"r²SCAN+rVV10": 42.7, "r²SCAN": 45.5, "PBEsol": 39.4, "LDA": 37.9, "HSE06": 48.6, "methods_agree_on_the_sign": "yes"}}, "lowest_of_these": {"r²SCAN+rVV10": "wurtzite", "r²SCAN": "wurtzite", "PBEsol": "wurtzite", "LDA": "wurtzite", "HSE06": "wurtzite"}, "changes": {"from": "AlN, stress-free", "the layered hexagonal (held flat) phase's energy over the wurtzite phase's, in meV per formula unit": {"r²SCAN+rVV10": 75.4, "r²SCAN": 69.5, "PBEsol": 71.2, "LDA": 74.4, "HSE06": 74.3, "methods_agree_on_the_sign": "yes"}, "the zinc blende phase's energy over the wurtzite phase's, in meV per formula unit": {"r²SCAN+rVV10": -5.2, "r²SCAN": -2.8, "PBEsol": -5.1, "LDA": -7.2, "HSE06": -3.7, "methods_agree_on_the_sign": "yes"}, "the wurtzite phase's gap, in eV": {"r²SCAN+rVV10": -1.83, "r²SCAN": -1.88, "PBEsol": -1.53, "LDA": -1.76, "HSE06": -1.84, "methods_agree_on_the_sign": "yes"}, "the wurtzite phase's last filled and first empty levels, in eV": {"HSE06": [0.95, -0.9]}}, "phases": {"wurtzite": {"search": "PET-MAD relaxed 51 starts, of which 51 kept this phase, and r²SCAN+rVV10 refined 2.", "r²SCAN+rVV10": {"a_A": 3.166, "c_A": 5.016, "c_over_a": 1.584, "mean_u": 0.3804, "least_and_most_buckling_of_a_column_A": [0.4, 0.86], "volume_per_cation_site_A3": 21.77, "by_element": {"Al": {"coordination": 3.9, "bond_A": 1.898, "bader_charge_e": 2.49}, "Gd": {"coordination": 4.0, "bond_A": 2.228, "bader_charge_e": 1.88}, "B": {"coordination": 3.1, "bond_A": 1.529, "bader_charge_e": 2.24}, "N": {"coordination": 2.9, "bond_A": 1.794, "bader_charge_e": -2.38}}}, "r²SCAN": {"a_A": 3.172, "c_A": 5.025}, "PBEsol": {"a_A": 3.172, "c_A": 5.013}, "LDA": {"a_A": 3.147, "c_A": 4.972}, "gap_eV": {"r²SCAN+rVV10": 3.06, "r²SCAN": 3.02, "PBEsol": 2.58, "LDA": 2.66, "HSE06": 3.79}}, "layered hexagonal (held flat)": {"r²SCAN+rVV10": {"a_A": 3.377, "c_A": 4.315, "c_over_a": 1.278, "mean_u": 0.5, "least_and_most_buckling_of_a_column_A": [0.0, 0.0], "volume_per_cation_site_A3": 21.3, "by_element": {"Al": {"coordination": 4.2, "bond_A": 1.937, "bader_charge_e": 2.51}, "Gd": {"coordination": 4.5, "bond_A": 2.255, "bader_charge_e": 1.88}, "B": {"coordination": 2.7, "bond_A": 1.483, "bader_charge_e": 2.23}, "N": {"coordination": 3.1, "bond_A": 1.815, "bader_charge_e": -2.39}}}, "r²SCAN": {"a_A": 3.382, "c_A": 4.332}, "PBEsol": {"a_A": 3.398, "c_A": 4.258}, "LDA": {"a_A": 3.385, "c_A": 4.159}, "gap_eV": {"r²SCAN+rVV10": 2.52, "r²SCAN": 2.55, "PBEsol": 2.12, "LDA": 2.11, "HSE06": 3.24}, "last_filled_and_first_empty_levels'_shifts_from_the_wurtzite_phase_eV": {"HSE06": [0.47, -0.08]}}, "rock salt": {"search": "PET-MAD relaxed 59 starts, of which 52 kept this phase, and r²SCAN+rVV10 refined 3.", "not_found": "In r²SCAN+rVV10 it distorted past our own limit of 0.40 Å rms. It ended 0.45 Å rms from that lattice's sites. That end lies at +352.3 meV per formula unit from the wurtzite phase."}, "zinc blende": {"search": "PET-MAD relaxed 59 starts, of which 59 kept this phase, and r²SCAN+rVV10 refined 3.", "r²SCAN+rVV10": {"a_A": 4.417, "volume_per_cation_site_A3": 21.55, "by_element": {"Al": {"coordination": 3.9, "bond_A": 1.899, "bader_charge_e": 2.48}, "Gd": {"coordination": 4.1, "bond_A": 2.252, "bader_charge_e": 1.87}, "B": {"coordination": 3.1, "bond_A": 1.531, "bader_charge_e": 2.23}, "N": {"coordination": 2.9, "bond_A": 1.792, "bader_charge_e": -2.38}}}, "r²SCAN": {"a_A": 4.425}, "PBEsol": {"a_A": 4.421}, "LDA": {"a_A": 4.385}, "gap_eV": {"r²SCAN+rVV10": 2.71, "r²SCAN": 2.71, "PBEsol": 2.21, "LDA": 2.26, "HSE06": 3.37}, "last_filled_and_first_empty_levels'_shifts_from_the_wurtzite_phase_eV": {"HSE06": [0.04, -0.38]}}}, "r²SCAN+rVV10_structure_of_the_wurtzite_phase": {"cell_A": [[9.498, 0.0, 0.0], [0.0, 10.967, 0.0], [0.0, 0.0, 10.032]], "fractional_positions": {"Al": "0.9979 0.0135 0.0015; 0.1624 0.2399 0.9930; 0.0001 0.1641 0.2507; 0.1701 0.4069 0.2392; 0.9904 0.0033 0.4992; 0.1550 0.2458 0.5008; 0.9978 0.1680 0.7508; 0.1780 0.4103 0.7624; 0.0078 0.5024 0.9949; 0.0074 0.6767 0.2536; 0.1743 0.9339 0.2558; 0.9986 0.4968 0.5109; 0.1672 0.7630 0.5139; 0.9991 0.6670 0.7484; 0.1478 0.9297 0.7323; 0.3293 0.1601 0.2578; 0.5049 0.3972 0.2534; 0.4960 0.2262 0.5123; 0.3457 0.4858 0.9948; 0.5013 0.7703 0.9708; 0.4954 0.9292 0.2322; 0.5000 0.7515 0.5153; 0.4709 0.9216 0.7333; 0.8344 0.2455 0.9996; 0.6694 0.1560 0.2544; 0.6688 0.9833 0.4936; 0.8257 0.2433 0.5109; 0.6612 0.1442 0.7471; 0.8316 0.4098 0.7560; 0.6684 0.5072 0.9950; 0.8361 0.7524 0.9971; 0.8459 0.9178 0.2437; 0.6625 0.4877 0.5238; 0.8361 0.7461 0.5104; 0.6681 0.6681 0.7482; 0.8230 0.9169 0.7538", "Gd": "0.1862 0.7663 0.9758; 0.4920 0.2199 0.9835; 0.3305 0.6656 0.2428; 0.3342 0.4922 0.5129; 0.8405 0.4210 0.2542; 0.6553 0.6885 0.2571", "B": "0.3005 0.0049 0.9278; 0.2776 0.0310 0.5162; 0.3266 0.1584 0.7389; 0.5137 0.4562 0.7834; 0.3908 0.6402 0.7803; 0.7235 0.0147 0.0164", "N": "0.0047 0.0054 0.1901; 0.1651 0.2422 0.1849; 0.9900 0.1664 0.4421; 0.1405 0.4024 0.4276; 0.9792 0.0074 0.6867; 0.1803 0.2476 0.6901; 0.9955 0.1733 0.9376; 0.1741 0.4084 0.9448; 0.0342 0.5192 0.1795; 0.1506 0.7758 0.2033; 0.0014 0.6642 0.4480; 0.1744 0.9406 0.4546; 0.0114 0.4949 0.6999; 0.1481 0.7651 0.6986; 0.9868 0.6606 0.9321; 0.1551 0.9552 0.9180; 0.3320 0.0086 0.1923; 0.5017 0.2333 0.2110; 0.3173 0.1507 0.4498; 0.5215 0.3910 0.4438; 0.3082 0.0193 0.6621; 0.4780 0.2096 0.7035; 0.3001 0.1402 0.8960; 0.5145 0.4213 0.9223; 0.3422 0.4651 0.1824; 0.4866 0.7816 0.1488; 0.3314 0.6859 0.4611; 0.5341 0.8897 0.4136; 0.3715 0.5067 0.7312; 0.4845 0.7379 0.7102; 0.3689 0.6466 0.9225; 0.4211 0.9221 0.9095; 0.6829 0.9999 0.1629; 0.8321 0.2308 0.1866; 0.6681 0.1511 0.4466; 0.8303 0.4133 0.4807; 0.6540 0.9809 0.6845; 0.8235 0.2436 0.6999; 0.6965 0.1286 0.9394; 0.8359 0.4144 0.9499; 0.6425 0.4971 0.1783; 0.8535 0.7579 0.1823; 0.6651 0.6546 0.4853; 0.8413 0.9081 0.4351; 0.6507 0.4912 0.7155; 0.8319 0.7513 0.6978; 0.6705 0.6764 0.9388; 0.8256 0.9256 0.9494"}}, "run_times": ["one phase's search with PET-MAD, and its r²SCAN+rVV10 relaxations in our DFT code, 6 runs (96 atoms): 221 to 650 s each on 8 vCPUs (AMD EPYC 9755, Intel Xeon, Intel Xeon Platinum 8124M).", "one route's r²SCAN+rVV10 relaxations and elastic bands in our DFT code, with starts and steps from PET-MAD (96 atoms): 1,181 s on 8 vCPUs (AMD EPYC 9755).", "r²SCAN+rVV10 single points in our DFT code, with a search for lower electronic states and Bader charges (96 atoms): 709 s on 8 vCPUs (AMD EPYC 9755).", "the phases, bands and saddle relaxed again in r²SCAN, in our DFT code, with steps from PET-MAD (96 atoms): 689 s on 8 vCPUs (AMD EPYC 9755).", "r²SCAN single points in our DFT code, with a search for lower electronic states (96 atoms): 170 s on 8 vCPUs (AMD EPYC 9755).", "the phases, bands and saddle relaxed again in PBEsol, in our DFT code, with steps from PET-MAD (96 atoms): 728 s on 8 vCPUs (AMD EPYC 9755).", "PBEsol single points in our DFT code, with a search for lower electronic states (96 atoms): 119 s on 8 vCPUs (AMD EPYC 9755).", "the phases, bands and saddle relaxed again in LDA, in our DFT code, with steps from PET-MAD (96 atoms): 812 s on 8 vCPUs (AMD EPYC 9755).", "LDA single points in our DFT code, with a search for lower electronic states (96 atoms): 111 s on 8 vCPUs (AMD EPYC 9755).", "HSE06 single points in our DFT code, with a search for lower electronic states (96 atoms): 29 s on one H100."]}